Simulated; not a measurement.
{"formula": "Sc2As", "space_group": "P-62m", "property": "magnetic ordering temperature, exchange couplings and magnons", "method": {"name": "r²SCAN linear response, with a classical Monte Carlo", "program": "The DFT code and UppASD 6.0.2"}, "notes": ["The spins are turned slightly, with all the electrons free to relax, and the energy is mapped on E = −Σ J e·e over pairs of unit vectors, so a positive J favours parallel spins.", "The Curie–Weiss temperature is much rougher than an ordering temperature, and can have the wrong sign where couplings compete.", "A coupling's neighbours are the number of such pairs that an atom of its first site has, on average.", "An element's sites are numbered as they come in the structure."], "caution": "Some of these results are doubtful; see the notes after them.", "structure": {"cell": {"a": 7.305, "c": 3.879}, "sites": [["Sc", "3f", 0.4056, 0, 0], ["Sc", "3g", 0.743, 0, 0.5], ["As", "1a", 0, 0, 0], ["As", "2d", "1/3", "2/3", 0.5]], "relaxed_in": "r²SCAN", "starting_structure": "a calculated one from the Alexandria database"}, "values": {"curie_temperature_K": 149, "mean_field_temperature_K": 253, "curie_weiss_temperature_K": 248, "model_keeps_the_order": true, "magnon_bandwidth_meV": 490, "mean_spins_with_what_they_induce_μB": {"Sc1": 0.49, "Sc2": 0.55}, "chief_couplings": [{"pair": "Sc1–Sc2", "distance_Å": 3.14, "neighbours": 2, "J_meV": 5.6}, {"pair": "Sc1–Sc2", "distance_Å": 3.24, "neighbours": 4, "J_meV": 14.8}, {"pair": "Sc2–Sc2", "distance_Å": 3.25, "neighbours": 2, "J_meV": 5.1}, {"pair": "Sc2–Sc2", "distance_Å": 3.88, "neighbours": 2, "J_meV": -7.6}, {"pair": "Sc2–Sc2", "distance_Å": 4.77, "neighbours": 4, "J_meV": 3.9}, {"pair": "Sc2–Sc2", "distance_Å": 5.06, "neighbours": 4, "J_meV": 3.4}, {"pair": "Sc1–Sc1", "distance_Å": 3.84, "neighbours": 4, "J_meV": -2.7}, {"pair": "Sc1–Sc1", "distance_Å": 3.88, "neighbours": 2, "J_meV": -0.9}]}, "ground_state": {"method": "r²SCAN", "program": "dft", "energy_above_hull_meV_per_atom": 25, "magnetic_order": "ferromagnetic"}, "notes_on_the_results": {"notes": ["In this calculation it is a metal. The moment on As1 (0.12 μB) counts as induced, and not as a spin. Induced moments are by Hirshfeld's partitioning.", "All of one atom's couplings add up to: Sc1 +40.6, Sc2 +83.2 meV. The model fades them out between 12 and 24 Å, and each sum is of the faded ones, though the chief couplings are given whole.", "In the model this order is stable against every small turn, so no spiral, canting or other order lies lower.", "Moments this small change their size as they turn, which the model leaves out, so the temperatures may be wrong by a factor of two or more. Couplings that oppose this order cancel 47% of those that favour it. The Monte Carlo's figure is sensitive to errors in that share.", "The magnons are from linear spin-wave theory without anisotropy, and the stiffness D of ħω = Dq² is 272 meV Å², the geometric mean of three principal values that run from 150 to 370. That is an exchange stiffness A of 1.9 pJ/m. But the long waves depend too much on distant couplings for that to be given as a value. The higher magnons would be broadened by the electrons' spin flips. The model holds these small moments at a fixed size, so its magnons may be far off.", "The response is on a k-mesh of 637 points, with a smearing of 0.1 eV.", "A metal's distant couplings converge slowly. In our test on 142 metals of up to 16 atoms, by the force theorem, a k-mesh 1.5 times as fine, with the couplings faded out by 36 Å, changed the mean-field temperature by a median 1%. It changed those stiffnesses and magnon speeds that we would give as values by a median 3%, and one in ten by over 14%, and it reversed the order's stability against small turns in 9 of the metals.", "The remaining notes are on the crystal's structure and ground state.", "Another structure of this formula, one built by analogy with a form of Sc₂Sb, in space group P4/nmm, lies 23 meV per atom below the crystal.", "DFT often gives a metal weak moments that the real one lacks, so this one's may not be real."]}, "run_times": {"this_property": ["r²SCAN single point (9 atoms, 112 k-points, spin-polarised, light settings): 24 s on 4 vCPUs (Intel Xeon).", "r²SCAN single point with exchange couplings (9 atoms, 637 k-points, spin-polarised): 10 min on 16 vCPUs (Intel Xeon).", "UppASD, classical Heisenberg Monte Carlo temperature scan with the model's ground state and spin waves (6 spins and 5,760 couplings per cell, supercells of some thousands of spins): 5.1 min on 4 vCPUs (AMD EPYC).", "Together these used 3.0 vCPU-hours."]}}